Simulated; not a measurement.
{"formula": "Rb3PuCl6", "space_group": "P2_1/c", "property": "relaxed structure and formation energy", "method": {"name": "r²SCAN+U (U = 1 eV on Pu)", "program": "dft", "known_error": "On 18 oxides and halides of Np and Pu in our tests, each left out of the fit of its elements' energies, it missed measured formation enthalpies by 0.04 eV per atom on average, but, partly against estimated enthalpies, it put some halides 0.05 to 0.27 too low."}, "notes": ["A learned potential took the relaxation's first steps, and DFT finished it. No distortion of lower symmetry was looked for, except any that an order of spins or orbitals brings, so the crystal may be unstable against one.", "The values with spin–orbit coupling rest on a further run, with no atom moved and the spins started along c. All the others leave it out.", "The hull is built from a list of measured and predicted phases of these elements, in the same method. Most of those were relaxed by a learned potential and then loosely by DFT, which in a few left the potential's cell as it was.", "The energies of the metals with a U, and of O₂, F₂ and Cl₂, each have a shift that is fitted to measured formation enthalpies.", "The density takes Pu's mass number as 244.", "A label such as Rb1 counts that element's sites, in the structure's order.", "The formation energy is relative to bcc Rb, Pu's fitted energy and Cl₂'s fitted energy.", "Our list of phases has no other structure of this formula, so none was compared.", "The moments on plutonium are the spins alone, without the orbital moment, which opposes the spin and is usually as large or larger. The real moments on plutonium, and their order, may be quite different, or they may vanish. With five 5f electrons plutonium's real moment is about 1 μB at most, and with six it is zero, so a larger spin here doesn't mean a larger real moment.", "Plutonium has no stable isotope, so this crystal is radioactive.", "The formation energy isn't corrected for spin–orbit coupling.", "In our tests on NpO₂ and PuO₂, the gap in r²SCAN+U was 0.9 to 1.4 eV too narrow (against the measured gaps in McCleskey et al., J. Appl. Phys. 113, 013515, 2013).", "With spin–orbit coupling a gap in r²SCAN+U is usually too narrow, so it needn't be nearer the real one than the gap without.", "r²SCAN+U can choose the wrong magnetic order, or give one to a crystal that really has none."], "caution": "Some of these results are doubtful; see the notes after them.", "structure": {"cell": {"a": 7.748, "b": 8.292, "c": 13.207, "beta": 123.48}, "sites": [["Rb", "2a", 0, 0, 0], ["Rb", "4e", 0.2133, 0.0728, 0.742], ["Pu", "2d", 0.5, 0, 0.5], ["Cl", "4e", 0.1599, 0.1768, 0.4465], ["Cl", "4e", 0.2566, 0.7291, 0.4233], ["Cl", "4e", 0.4001, 0.0604, 0.2709]], "relaxed_in": "r²SCAN+U (U = 1 eV on Pu)", "before_relaxation": {"source": "a calculated one from the Alexandria database", "space_group": "P2_1/c", "cell": {"a": 7.842, "b": 8.317, "c": 13.706, "beta": 124.85}, "sites": [["Rb", "2a", 0, 0, 0], ["Rb", "4e", 0.2231, 0.0676, 0.7493], ["Pu", "2d", 0.5, 0, 0.5], ["Cl", "4e", 0.1642, 0.1829, 0.4388], ["Cl", "4e", 0.2595, 0.7281, 0.4293], ["Cl", "4e", 0.401, 0.057, 0.2765]]}}, "values": {"formation_energy_eV_per_atom": -2.353, "energy_above_hull_meV_per_atom": 18, "band_gap_eV": 2.06, "gap_is_direct": true, "least_direct_gap_eV": 2.06, "density_g_per_cm3": 3.35, "volume_Å3_per_atom": 35.39, "magnetic_order": "ferromagnetic", "kind_of_order_is_decided_in_this_method": false, "net_moment_μB_per_formula_unit": 5.0, "band_gap_with_spin_orbit_eV": 1.83, "dimensions_of_bonding": 3, "is_polar": false, "nearest_neighbours_Å": {"Pu–Cl": 2.72, "Rb–Cl": 3.19}, "neighbours": {"Rb1": "6 Cl (2 at 3.19, 2 at 3.23 and 2 at 3.29 Å) [RbCl₆ octahedron, angles 82 to 98°]", "Rb2": "7 Cl at 3.28 to 3.79 Å [1 more Cl at 4.25 Å]", "Pu": "6 Cl (2 at 2.72, 2 at 2.74 and 2 at 2.75 Å) [PuCl₆ octahedron]", "Cl1": "1 Pu at 2.75 Å and 4 Rb at 3.19 to 3.79 Å", "Cl2": "1 Pu at 2.74 Å and 3 Rb (1 at 3.29, 1 at 3.35 and 1 at 3.46 Å)", "Cl3": "1 Pu at 2.72 Å and 3 Rb (1 at 3.23, 1 at 3.28 and 1 at 3.30 Å)"}, "lowest_mixture_of_other_formulas": [{"formula": "Rb2PuCl5", "space_group": "Pnma", "share_of_atoms": 0.8, "formation_energy_eV_per_atom": -2.41, "structure_is_from": "the Materials Project"}, {"formula": "RbCl", "space_group": "Fm-3m", "share_of_atoms": 0.2, "formation_energy_eV_per_atom": -2.213, "structure_is_from": "the Materials Project"}], "energy_above_that_mixture_meV_per_atom": 18}, "notes_on_the_results": {"notes": ["The magnetic order is undecided, since the lowest states are too close to rank with confidence. The spins lie 7.7 Å or more apart and hardly couple, so they would be paramagnetic at all but the lowest temperatures.", "Occupations of the f shells' natural orbitals, out of 1 for each spin, with U = 1 eV on Pu: Pu, majority 1.00, 0.99 × 4, 0.07, 0.06 and minority 0.04 × 2, 0.03, 0.02, 0.01 × 2, 0.00. These 5f orbitals are found without spin–orbit coupling, which would mix them, so the real states are combinations of them.", "The electrons with a U may settle in several states, and this is the lowest that a search found in this cell.", "The band gap is direct, at the zone-boundary point k = (0, 0.5, 0). Both edges of the gap belong to the majority spin. The valence bands are as high at Γ, to within 0.01 eV. Here k is in the reciprocal axes of the conventional cell."]}, "run_times": {"relaxation_and_ground_state": ["The learned potential PET-OMat, first guess at the structure, which DFT may not use (20 atoms): 8 s on 4 vCPUs (Intel Xeon).", "r²SCAN+U single point, 10 runs (spin-polarised): from 10 s (20 atoms, 18 k-points, light settings) to 1.8 min (20 atoms, 18 k-points) on 16 vCPUs, summing to 5.9 min.", "r²SCAN+U single point, 3 runs (20 atoms, spin-polarised, light settings): from 52 s (8 k-points) to 62 s (12 k-points) on 4 vCPUs (Intel Xeon), summing to 2.9 min.", "r²SCAN+U search for the lowest filling of the orbitals, 2 runs (20 atoms, 4 k-points, spin-polarised, light settings): 84 s to 12 min each on 4 vCPUs (Intel Xeon).", "r²SCAN+U relaxation, 4 runs (spin-polarised): from 2.7 min (20 atoms, 60 k-points, 2 steps) to 5.8 min (20 atoms, 64 k-points, 2 steps) on 16 vCPUs, summing to 19 min.", "r²SCAN+U single point with band energies, 3 runs (20 atoms, spin-polarised): from 30 s (12 k-points, bands at 17 k-points) to 71 s (64 k-points, bands at 26 k-points) on 16 vCPUs (AMD EPYC), summing to 2.8 min.", "r²SCAN+U+SOC single point with band energies, 2 runs (20 atoms, 12 k-points): 3.6 min (bands at 17 k-points) and 15 min (with a search for the band edges over many further k-points) on 16 vCPUs (AMD EPYC).", "Together these used 13 vCPU-hours."]}}